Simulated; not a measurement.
{"fragment": "HCl", "formula": "HCl", "covered_by": "O*, 20 in the cell, or 13.7 a nm²", "face": "θ-CuAl₂(001)", "about": "Part of a network of reactions for the thermal atomic layer deposition of CuAl2 on itself. The slab was cut from the crystal at rev-vdW-DF2's lattice (a = 6.044, c = 4.870 Å), and is 7.1 Å thick, with its lowest 55% of atoms held and Al outermost. In rev-vdW-DF2 it had the lowest surface energy of 29 endings of 9 low-index faces that aren't polar, each in its smallest cell, at chemical potentials midway between those of the film's equilibria with its two neighbouring solids. In rev-vdW-DF2's tests of this slab with Cl, CO and an adatom, a finer k-mesh than the energies' moved an energy of adsorption by up to 0.07 eV (5.8%), a wider cell (where the site was the same) by 0.02 eV (1.8%), and more held layers by 0.10 eV (8.0%), where the percentages are of those energies' mean size. The film is taken to be this form of the crystal, though it may grow in another, or be amorphous.", "method": "Plane-wave PAW DFT in our DFT code. rev-vdW-DF2 made the structures and vibrations, from starts that learned potentials proposed, and r²SCAN+rVV10, optB88-vdW and RPBE are single points on those structures. optB88-vdW is close kin to rev-vdW-DF2, so their agreement shows little. RPBE has no dispersion, so it binds large fragments too weakly, to the slab and to each other. A star marks what is adsorbed. Energies are electronic, with no zero-point energy unless they say so. PET-MAD ran with D3 dispersion. The slab is Al64Cu24, with its lowest 48 atoms held, in a cell of 1.46 nm² by 25 Å, with a dipole correction. Its k-mesh is 3×3 for structures and 3×3 for energies, which are extrapolated from a Gaussian smearing of 0.2 eV. Each energy had a search for lower electronic states. rev-vdW-DF2's also tested for a magnet, and the other methods have spin only where it found one. In a bond or a structure the slab's atoms are marked (s) and the layer's (l), and z is from the slab's highest atom under the layer alone. Atoms count as bonded within 1.22 times the sum of their covalent radii plus 0.1 Å, and hollows of different stacking aren't told apart. Wavenumbers are with the slab held still, so by the reduced mass the stretch of a bond to one of its atoms is too low, by up to about half where that atom is much the lighter. The layer is held still too, so the stretch of a heavy atom's bond to one of its light atoms can be several times too low. The layer's copies are spectators, and whatever the equation names is added to them. Every structure has that same count, which stay whole on the slab but are arranged anew, and its energy is taken against the layer alone, as its own search arranged it, which needn't be the lowest way. What is added can squeeze the spectators into the rest of a small cell, which can cost more than on a wide face at this coverage. Only a metal atom that is added, bare or in a complex, may bond to spectators, and not if one of its ligands is their like. Any other bond to one counts as another species, and so as another step. Whether such a layer would form, or last at a process's temperature, isn't tested here.", "the_layer_alone_in_rev-vdW-DF2": {"copies_by_their_bonds": {"O to 3 Al": 12, "O to 2 Al and 1 Cu": 6, "O to 2 Al": 2}, "copies_under_a_slab_atom": 3, "it_rebuilds_the_face": "It moves atoms of the slab by up to about 1.8 Å."}, "known_errors": ["Against 9 binding energies of H, O and small molecules on Ru, Rh and Ir, derived from measurements, the mean absolute error was 0.33 eV (29% of the mean size) in rev-vdW-DF2, 0.49 (43%) in r²SCAN+rVV10, 0.33 (29%) in optB88-vdW and 0.29 (25%) in RPBE. In rev-vdW-DF2, all of them were too strong. RPBE's error is mostly that of NH₃ and two alkanes, which it binds too weakly or not at all. In rev-vdW-DF2, 7 differences between them of over 0.2 eV (0.61 on average) were 25% off, and 100% had the right sign. So rev-vdW-DF2 missed our pass mark (0.2 eV and 25%, with differences under 50% off and 85% right in sign). Trends between faces are barely tested. No measured case had a halogen, a precursor or a large ligand, or was on Mo or a compound.", "That check is of clean faces. Among spectators only two values were checked, water's binding among O on Ru and CO's barrier to burning among O on Rh (with 0.44 of a layer, against the measured 0.5), and the mean absolute error was 0.18 eV (20% of the mean size) in rev-vdW-DF2, 0.33 (37%) in r²SCAN+rVV10, 0.18 (21%) in optB88-vdW and 0.27 (30%) in RPBE. These are too few for a pass.", "A lower arrangement may exist. A fragment that is no step's reactant has seldom had such a start.", "Of 161 random states and tops on covered faces, a search twice as long from another seed found one lower by over 0.1 eV for 29 (18%), by 1.12 eV at most, and only a higher one for 25. It found one for 1 of the 2 that had none.", "In 14 random cases with no spin in the narrower cells, VASP's r²SCAN+rVV10 gave the saddles' heights over their two ends within 0.008 eV of this program's on average (1.0% of their mean size), and 0.04 eV at worst."], "search": "The learned potential PET-MAD relaxed 56 starts, and then 32 changes to the lowest. Some were set aside, as it bonded to a spectator (24 starts); it broke up (10 starts). Another learned potential relaxed the lowest again. DFT relaxed 6 of the proposed structures. The given state is from one in which it was laid on top of the layer.", "reaction": "HCl(g) → HCl*", "its_energy_eV": {"covered": {"rev-vdW-DF2": -0.38, "r²SCAN+rVV10": -0.43, "optB88-vdW": -0.42, "RPBE": -0.1, "range": "0.33 eV, 99% of their mean size (0.05 eV without RPBE)", "signs": "agree"}}, "in_rev-vdW-DF2": {"bonded": "it lies clear of the slab", "bonds_to_the_slab_Å": "none, and the nearest contact is 2.79 Å", "own_bonds_Å": {"Cl1–H2": 1.34}, "bader_charge_e": -0.06, "bader_charges_e": {"Cl1": -0.42, "H2": 0.37}, "work_function_eV": {"the_layer_alone": 4.37, "with_it": 4.73}, "wavenumbers_cm-1": "31 40 106 599 677 2251", "to_the_nearest_spectators_Å": ["H2–O(l) 1.70", "Cl1–O(l) 3.50", "H2–O(l) 3.53"], "structure_Å": "Cl1 0.00 0.00 2.74; H2 1.02 -0.27 1.92; O(l) 2.24 -0.32 0.74; O(l) -0.95 -1.91 -0.04; O(l) 2.02 -3.10 0.06"}, "notes": ["So that value says nothing of the layer's effect, and isn't given."], "doubts": ["Some of these results are doubtful; see the notes after them."], "notes_on_the_results": {"doubts": ["HCl*, with the layer, moves an atom of the slab by about 1.99 Å, so it doesn't simply lie on the face as that was cut.", "In rev-vdW-DF2 2 of 6 starts of HCl* didn't stay as they were. The lowest of those became Cl* + H*, 1.41 eV below the given state, which may be short-lived."]}, "run_times": ["a search for a fragment's layers with the learned potential PET-MAD (120 atoms): 2,505 s on 16 vCPUs (AMD EPYC).", "anneals by molecular dynamics, and relaxations with a learned potential, and not DFT (108 atoms): 103 s on one shared H100.", "relaxations with a learned potential, and not DFT, 2 runs (108 to 110 atoms): 1 s each on one shared H100.", "rev-vdW-DF2 relaxation of a slab in our DFT code, 11 runs (108 to 110 atoms): 88 to 716 s each on 16 vCPUs (AMD EPYC, AMD EPYC 9755, Intel Xeon).", "rev-vdW-DF2 single point on a slab in our DFT code, with a search for lower electronic states, 6 runs (108 to 110 atoms): 48 to 569 s each on 16 vCPUs (AMD EPYC, AMD EPYC 9755).", "a search for a fragment's poses with the learned potential PET-MAD (90 atoms): 211 s on 16 vCPUs (AMD EPYC).", "a search for a fragment's poses among spectators with the learned potential PET-MAD (110 atoms): 832 s on 16 vCPUs (Intel Xeon).", "r²SCAN+rVV10 single point on a slab in our DFT code, with a search for lower electronic states, 3 runs (108 to 110 atoms): 135 to 341 s each on 16 vCPUs (AMD EPYC, AMD EPYC 9755, Intel Xeon).", "optB88-vdW single point on a slab in our DFT code, with a search for lower electronic states, 3 runs (108 to 110 atoms): 44 to 116 s each on 16 vCPUs (AMD EPYC, AMD EPYC 9755).", "RPBE single point on a slab in our DFT code, with a search for lower electronic states, 3 runs (108 to 110 atoms): 63 to 86 s each on 16 vCPUs (AMD EPYC 9755, Intel Xeon).", "rev-vdW-DF2 force constants of an adsorbate by finite differences in our DFT code (110 atoms): 359 s on 16 vCPUs (AMD EPYC)."]}